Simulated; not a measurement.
{"formula": "Ag2PtF8", "space_group": "C2/m", "property": "Bader charges", "method": {"name": "r²SCAN, with Bader's analysis of the density", "program": "our DFT code", "known_error": "In our tests on over 100 crystals, our DFT code's and VASP's mean charges of an element differed by 0.01 e in the median, and by about 0.3 e at most, in perchlorates, where our DFT code's match a calculation with all the electrons."}, "notes": ["Sites are numbered by element in the order of the structure's list, and are given only where an element's atoms differ by 0.05 e or more.", "A Bader charge is not an oxidation state: in a salt it's usually smaller, and in an alloy it also counts how the atoms share the space.", "Our own script averages the atoms' charges, and gives any maximum of the density on a bond between two like atoms of a non-metal or metalloid to those atoms.", "The values leave out spin–orbit coupling.", "The remaining notes are on the crystal's structure and ground state.", "r²SCAN can choose the wrong magnetic order, or give one to a crystal that really has none."], "caution": "The crystal's structure or ground state is in some doubt; see the notes after the results.", "structure": {"cell": {"a": 9.075, "b": 7.23, "c": 4.634, "beta": 83.16}, "sites": [["Ag", "4i", 0.3592, 0, 0.2701], ["Pt", "2a", 0, 0, 0], ["F", "4i", 0.126, 0, 0.3096], ["F", "4i", 0.415, 0, 0.754], ["F", "8j", 0.132, 0.1856, 0.809]], "relaxed_in": "r²SCAN", "starting_structure": "a calculated one from the Alexandria database"}, "values": {"mean_charges_e": {"Ag": 1.3, "Pt": 2.08, "F": -0.58}, "charges_of_unlike_sites_e": {"F1": -0.55, "F2": -0.61, "F3": -0.59}, "mean_basin_volumes_Å3": {"Ag": 15.6, "Pt": 12.0, "F": 13.5}}, "ground_state": {"method": "r²SCAN", "program": "our DFT code", "energy_above_hull_meV_per_atom": 42, "magnetic_order": "antiferromagnetic"}, "notes_on_the_results": {"notes": ["The remaining notes are on the crystal's structure and ground state.", "Without a U, the gap in r²SCAN of a compound with moments on an open d shell can be several times too narrow."]}, "run_times": {"this_property": ["Our DFT code, r²SCAN single point with Bader charges (22 atoms, 320 k-points, spin-polarised): 82 s on 16 vCPUs (AMD EPYC)."]}}